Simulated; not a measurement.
{"formula": "PuCl3", "space_group": "P6_3/m", "property": "Bader charges", "method": {"name": "r²SCAN+U (U = 1 eV on Pu), with Bader's analysis of the density", "program": "our DFT code", "known_error": "In our tests on over 100 crystals, our DFT code's and VASP's mean charges of an element differed by 0.01 e in the median, and by about 0.3 e at most, in perchlorates, where our DFT code's match a calculation with all the electrons."}, "notes": ["A Bader charge is not an oxidation state: in a salt it's usually smaller, and in an alloy it also counts how the atoms share the space.", "Our own script averages the atoms' charges, and gives any maximum of the density on a bond between two like atoms of a non-metal or metalloid to those atoms.", "The values leave out spin–orbit coupling.", "The remaining notes are on the crystal's structure and ground state.", "r²SCAN+U can choose the wrong magnetic order, or give one to a crystal that really has none."], "caution": "The crystal's structure or ground state is in some doubt; see the notes after the results.", "structure": {"cell": {"a": 7.423, "c": 4.292}, "sites": [["Pu", "2c", "1/3", "2/3", 0.25], ["Cl", "6h", 0.3894, 0.0853, 0.25]], "relaxed_in": "r²SCAN+U (U = 1 eV on Pu)", "starting_structure": "a measured one from the Crystallography Open Database"}, "values": {"mean_charges_e": {"Pu": 2.1, "Cl": -0.7}, "mean_basin_volumes_Å3": {"Pu": 19.3, "Cl": 26.5}}, "ground_state": {"method": "r²SCAN+U", "program": "our DFT code", "energy_above_hull_meV_per_atom": 0, "magnetic_order": "ferromagnetic"}, "notes_on_the_results": {"notes": ["The basins leave out 3% of the cell, where the density is under 0.001 electrons per bohr³.", "The remaining notes are on the crystal's structure and ground state.", "The ground state's moments on plutonium are the spins alone, without the orbital moments that spin–orbit coupling brings. The real moments on plutonium, and their order, may be quite different, or they may vanish.", "An order of the f orbitals strains the crystal by up to 0.6% and shifts atoms by up to 0.03 Å, which is averaged out in the structure that is given."]}, "run_times": {"this_property": ["Our DFT code, r²SCAN+U single point with Bader charges (8 atoms, 240 k-points, spin-polarised): 33 s on 16 vCPUs (AMD EPYC)."]}}